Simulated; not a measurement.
{"formula": "Co4Al", "space_group": "I4/m", "property": "magnetic ground state among collinear orders", "method": {"name": "r²SCAN", "program": "dft", "known_error": "On metals of V to Ni other than oxides and halides in our tests, it told rightly whether a magnet has a net moment or is an antiferromagnet in 82 of 96, made strong magnets' net moments 14% too large on average, and gave moments to 13 of 22 that have no magnetic order. Its competing phases and elements may have used one too. Put on one zero, their energies agreed within 0.13 meV per atom in nine of ten, but about one magnetic run in fifty ended in another state."}, "notes": ["The moments are spins alone, and a site's is that within a sphere whose radius is about 0.4 of its atom's shortest bond.", "Moments that are too large can reverse the polarisation's sign, as they do in iron.", "r²SCAN puts the magnetic metals Cr, Fe and Co too low in energy beside many of their compounds, so one that has been made can seem unstable, most of all where that element is among its competing phases.", "In our tests r²SCAN made most magnetic metals' net moments too large, a few by over half. A weak moment can be several times too large, and even a large one may not be real."], "caution": "Some of these results are doubtful; see the notes after them.", "structure": {"cell": {"a": 5.594, "c": 3.628}, "sites": [["Co", "8h", 0.196, 0.4036, 0], ["Al", "2a", 0, 0, 0]], "relaxed_in": "r²SCAN", "starting_structure": "a calculated one from the Alexandria database"}, "values": {"magnetic_order": "ferromagnetic", "kind_of_order_is_decided_in_this_method": true, "net_moment_μB_per_formula_unit": 6.5, "magnetisation_T": 1.34, "site_moments_μB": {"Co": 1.73, "Al": -0.06}, "spin_polarisation_at_fermi_level_percent": -51, "list_of_orders": [{"order": "parallel spins", "energy_meV_per_magnetic_atom": 0}, {"order": "spins opposed in none of the Co–Co pairs at 2.44 Å, none at 2.51 Å and half at 2.52 Å", "energy_meV_per_magnetic_atom": 111}, {"order": "spins opposed in none of the Co–Co pairs at 2.44 Å, half at 2.51 Å and none at 2.52 Å", "energy_meV_per_magnetic_atom": 140}, {"order": "spins opposed in all of the Co–Co pairs at 2.44 Å, half at 2.51 Å and none at 2.52 Å", "energy_meV_per_magnetic_atom": 168}]}, "ground_state": {"method": "r²SCAN", "program": "dft", "energy_above_hull_meV_per_atom": 91}, "notes_on_the_results": {"notes": ["By their coarse meshes of k-points, the list's energies can be several meV off.", "The polarisation is averaged over about 0.1 eV, and is negative since it favours the minority spin.", "This is the lowest state found from 11 collinear starts. The list's distances and energies, per Co, are from rougher runs with fewer k-points, on the structure relaxed from parallel spins. With the two compared states relaxed and with the full k-points, the best other state lies 100 meV per Co higher. The list leaves out further states, from +183 up."]}}